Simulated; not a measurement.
{"step": "RhCp(CO)2* → Rh(cyclo[CCHCHCHCH])(CO)2* + H*", "covered_by": "(Cp)*, 2 in the cell, or 1.3 a nm²", "abbreviations": {"Cp": "cyclopentadienyl, C5H5"}, "face": "Rh(111)", "about": "Part of a network of reactions for the thermal atomic layer deposition of Rh on itself. The slab was cut from the crystal at rev-vdW-DF2's lattice (a = 3.811 Å), and is 6.6 Å thick, with its lowest 50% of atoms held. In rev-vdW-DF2's tests of this slab with Cl, CO and an adatom, a finer k-mesh than the energies' moved an energy of adsorption by up to 0.01 eV (0.6%), a wider cell (where the site was the same) by 0.04 eV (2.1%), and more held layers by 0.06 eV (3.0%), where the percentages are of those energies' mean size. The clean slab has no moment in rev-vdW-DF2, but r²SCAN+rVV10 has a magnetic state that is 3 meV an atom lower, which isn't used.", "method": "Plane-wave PAW DFT in our DFT code. rev-vdW-DF2 made the structures and vibrations, from starts that learned potentials proposed, and r²SCAN+rVV10, optB88-vdW and RPBE are single points on those structures. optB88-vdW is close kin to rev-vdW-DF2, so their agreement shows little. RPBE has no dispersion, so it binds large fragments too weakly, to the slab and to each other. A star marks what is adsorbed. Energies are electronic, with no zero-point energy unless they say so. PET-MAD ran with D3 dispersion. The slab is Rh100, with its lowest 50 atoms held, in a cell of 1.57 nm² by 25 Å, with a dipole correction. Its k-mesh is 2×2 shifted for structures and 3×3 for energies, which are extrapolated from a Gaussian smearing of 0.2 eV. Each energy had a search for lower electronic states. rev-vdW-DF2's also tested for a magnet, and the other methods have spin only where it found one. In a bond or a structure the slab's atoms are marked (s) and the layer's (l), and z is from the slab's highest atom under the layer alone. Atoms count as bonded within 1.22 times the sum of their covalent radii plus 0.1 Å, and hollows of different stacking aren't told apart. Wavenumbers are with the slab held still, so by the reduced mass the stretch of a bond to one of its atoms is too low, by up to about half where that atom is much the lighter. The layer is held still too, so the stretch of a heavy atom's bond to one of its light atoms can be several times too low. The layer's copies are spectators, and whatever the equation names is added to them. Every structure has that same count, which stay whole on the slab but are arranged anew, and its energy is taken against the layer alone, as its own search arranged it, which needn't be the lowest way. What is added can squeeze the spectators into the rest of a small cell, which can cost more than on a wide face at this coverage. Only a metal atom that is added, bare or in a complex, may bond to spectators, and not if one of its ligands is their like. Any other bond to one counts as another species, and so as another step. Whether such a layer would form, or last at a process's temperature, isn't tested here. Each reactant and product is at its lowest found, in a cell of its own with the whole layer. But RhCp(CO)2* was sought by landing the free molecule, so a lower form may lie behind a barrier. A path may pass through such a form, and the values still count from the given one.", "the_layer_alone_in_rev-vdW-DF2": {"copies_by_their_bonds": {"C to 1 Rh (×5)": 2}}, "search": "The learned potential PET-MAD began 18 scans and 40 guesses with the bonds half made, tried tops in 64 further arrangements of the spectators, and refined the lowest. DFT tried 3 of its lowest paths, and a lower one may exist. Moves between sites, of the spectators too, are taken to be faster than the step.", "known_errors": ["Against 15 barriers of small molecules on Ru, Rh, Ir and NiAl, derived from measurements (three are those of functionals that match molecular beams, one of them RPBE), the mean absolute error was 0.41 eV (46% of the mean size) in rev-vdW-DF2, 0.50 (55%) in r²SCAN+rVV10, 0.35 (39%) in optB88-vdW and 0.16 (18%) in RPBE. On average rev-vdW-DF2 put the 7 from the gas 0.56 eV (77%) too low, the 5 splittings on the surface 0.29 eV (31%) too low and the 3 recombinations 0.28 eV (22%) too high. In rev-vdW-DF2, 29 differences between them of over 0.2 eV (0.87 on average) were 58% off, and 86% had the right sign. So rev-vdW-DF2 missed our pass mark (0.2 eV and 25%, with differences under 50% off and 85% right in sign). RPBE met it. Trends between faces are barely tested. No measured case had a halogen, a precursor or a large ligand, or was on Mo or a silicide.", "In all 26 whole reactions that were checked against tabulated enthalpies (of metal halides, carbonyls and RuO₄), all four methods put the way from the gaseous precursor to the film too far uphill, by a mean 1.6 to 1.9 eV a molecule (47% to 57% of the mean size). Their spread doesn't show this error, and how it's shared among the steps is unknown.", "That check is of clean faces. Among spectators only two values were checked, water's binding among O on Ru and CO's barrier to burning among O on Rh (with 0.44 of a layer, against the measured 0.5), and the mean absolute error was 0.18 eV (20% of the mean size) in rev-vdW-DF2, 0.33 (37%) in r²SCAN+rVV10, 0.18 (21%) in optB88-vdW and 0.27 (30%) in RPBE. These are too few for a pass.", "A lower arrangement may exist. A fragment that is no step's reactant has seldom had such a start.", "Of 161 random states and tops on covered faces, a search twice as long from another seed found one lower by over 0.1 eV for 29 (18%), by 1.12 eV at most, and only a higher one for 25. It found one for 1 of the 2 that had none.", "In 14 random cases with no spin in the narrower cells, VASP's r²SCAN+rVV10 gave the saddles' heights over their two ends within 0.008 eV of this program's on average (1.0% of their mean size), and 0.04 eV at worst."], "outcome": "The top is a saddle that was converged on DFT's forces, with a negative curvature along its mode. DFT relaxations from its two sides gave the structures before and after it. Those could stop at 0.05 eV/Å, so either may be a shelf and no true minimum.", "top_above_the_reactants_eV": {"covered": {"rev-vdW-DF2": 0.64, "r²SCAN+rVV10": 0.55, "optB88-vdW": 0.86, "RPBE": 1.21, "range": "0.66 eV, 81% of their mean size (0.31 eV without RPBE)"}}, "top_above_the_free_molecule_eV": {"covered": {"rev-vdW-DF2": -2.6, "r²SCAN+rVV10": -3.16, "optB88-vdW": -2.42, "RPBE": -0.11, "range": "3.05 eV, 147% of their mean size (0.74 eV without RPBE)", "signs": "agree"}, "clean": {"rev-vdW-DF2": -2.64, "r²SCAN+rVV10": -3.2, "optB88-vdW": -2.43, "RPBE": -0.25}}, "rise_of_the_top_from_the_clean_face_eV": {"rev-vdW-DF2": 0.04, "r²SCAN+rVV10": 0.05, "optB88-vdW": 0.0, "RPBE": 0.14, "range": "0.14 eV, of values near zero (0.05 eV without RPBE)", "signs": "too near zero to tell"}, "entrance": "PET-MAD pressed the molecule through the layer onto the slab and lifted it off in several ways, and DFT relaxed only the highest point of the lowest one or two, with the height of its centre held and springs that keep its bonds from stretching far, which can raise it. A point whose layer then moved by over 0.8 Å is passed over, so the easiest way in may be lower. It lay 4.4 Å from the slab, and at -0.25 eV against the free molecule in rev-vdW-DF2. So no clear barrier over the gas was seen, but the potential may hide one further in.", "rates": {"about": "By transition-state theory, at kT/h over the highest in free energy of the top and the two sides, with no tunnelling, diffusion or count of equivalent paths. Where two fragments meet, a constant is per site, and is to be multiplied by both coverages. The adsorbate's atoms vibrate harmonically on a rigid slab, with imaginary modes and those under 50 cm⁻¹ raised to that, which understates the entropy of what is loosely bound. They leave out the layer's own vibrations and the entropy of its arrangements. The products apart have no energy here, so no rise to them is counted.", "°C": [200, 300, 400], "forward": {"rev-vdW-DF2_zero_point_change_to_the_top_eV": -0.25, "rev-vdW-DF2_prefactor_over_the_top_at_300_°C_per_s": "1.4e+12", "log10_rate_constant_per_s": {"rev-vdW-DF2": [7.9, 8.7, 9.3], "r²SCAN+rVV10": [8.8, 9.5, 10.0], "optB88-vdW": [5.6, 6.8, 7.7], "RPBE": [1.8, 3.7, 5.0], "range": [7.0, 5.8, 5.0], "range_without_RPBE": [3.2, 2.7, 2.3]}}, "from_the_gas": {"about": "Of an ideal gas that is trapped at every collision, and then either leaves or takes this step, on 15 sites a nm². It assumes a free way to where the path begins, which may be a ready hole in the layer, so the real chance may be orders of magnitude lower.", "collisions_per_site_and_s_at_10_Pa": [5400.0, 4900.0, 4500.0], "log10_chance_per_collision_if_the_way_in_is_free": {"rev-vdW-DF2": [0.0, 0.0, 0.0], "r²SCAN+rVV10": [0.0, 0.0, 0.0], "optB88-vdW": [0.0, 0.0, 0.0], "RPBE": [-3.1, -3.5, -3.8], "range": [3.1, 3.5, 3.8], "range_without_RPBE": [0.0, 0.0, 0.0]}}}, "in_rev-vdW-DF2": {"apart": {"RhCp(CO)2*": "Rh to 3 Rh; C to 1 Rh (×2)", "H*": "H to 3 Rh"}, "along_the_path": {"before": {"eV_against_the_top_on_the_structures_mesh": -0.34, "parting_C2–H3_Å": 1.12, "bonded": "Rh to 3 Rh; C to 1 Rh (×3); C to 3 Rh"}, "top": {"eV_against_the_top_on_the_structures_mesh": 0.0, "parting_C2–H3_Å": 1.57, "bonded": "Rh to 3 Rh; C to 2 Rh; H to 1 Rh; C to 1 Rh (×2); C to 3 Rh"}, "after": {"eV_against_the_top_on_the_structures_mesh": -0.56, "parting_C2–H3_Å": 2.97, "bonded": "Rh to 3 Rh; C to 2 Rh; H to 3 Rh; C to 1 Rh (×2); C to 3 Rh"}}, "at_the_top": {"bonds_to_the_slab_Å": {"Rh1–Rh(s)": [2.62, 2.67, 2.7], "C2–Rh(s)": [2.06, 2.22], "H3–Rh(s)": [1.63], "C10–Rh(s)": [2.16], "C12–Rh(s)": [2.03, 2.05, 2.05], "C14–Rh(s)": [1.97]}, "own_bonds_Å": {"Rh1–C4": 2.23, "C2–C4": 1.49, "Rh1–C6": 2.14, "C4–C6": 1.44, "Rh1–C8": 2.25, "C6–C8": 1.43, "C2–C10": 1.48, "C8–C10": 1.47, "Rh1–O13": 2.35, "C12–O13": 1.24, "Rh1–C14": 2.02, "C14–O15": 1.18}, "bader_charge_e": -0.68, "bader_charges_e": {"Rh1": 0.43, "C2": -0.18, "C4": -0.08, "C6": -0.08, "C8": -0.09, "C10": -0.11, "C12": 0.57, "O13": -1.09, "C14": 0.82, "O15": -1.12}, "work_function_eV": {"the_layer_alone": 4.38, "with_it": 4.25}, "wavenumbers_cm-1": "781i 53 80 104 124 147 168 182 192 211 215 249 306 346 361 365 395 404 414 432 439 503 555 700 753 761 790 844 873 937 971 1024 1046 1070 1195 1244 1327 1351 1461 1776 1832 2906 3095 3099 3127", "to_the_nearest_spectators_Å": ["O15–H(l) 2.83", "C12–H(l) 3.01"], "structure_Å": "Rh1 0.00 0.00 2.04; C2 0.77 2.60 1.58; H3 0.92 4.17 1.62; C4 -0.27 2.15 2.56; H5 -1.28 2.57 2.59; C6 0.35 1.40 3.62; H7 -0.09 1.14 4.58; C8 1.65 1.06 3.14; H9 2.37 0.46 3.70; C10 2.02 1.92 2.00; H11 2.95 2.50 2.11; C12 1.06 -2.34 1.17; O13 0.93 -2.14 2.39; C14 -1.92 -0.62 2.00; O15 -2.72 -0.76 2.86; Rh(s) 1.10 -0.81 -0.19; Rh(s) -0.28 1.58 -0.09; Rh(s) -1.66 -0.77 0.05; Rh(s) 1.05 3.91 0.02; Rh(s) 2.45 1.50 -0.08; Rh(s) 2.42 -3.16 -0.08; Rh(s) -0.32 -3.16 -0.11; H(l) -5.51 -0.72 2.37; H(l) 1.06 -5.06 2.48"}}, "doubts": ["Some of these results are doubtful; see the notes after them."], "notes_on_the_results": {"doubts": ["On PET-MAD 11 of 56 starts of RhCp(CO)2* broke up, so it may split where it reaches the slab, as most of those starts put it in a ready hole in the layer. Its state is only the lowest that stayed whole."]}, "run_times": ["a search for a fragment's layers with the learned potential PET-MAD (160 atoms): 1,438 s on 16 vCPUs (AMD EPYC).", "anneals by molecular dynamics, and relaxations with a learned potential, and not DFT (120 atoms): 133 s on one shared H100.", "relaxations with a learned potential, and not DFT (120 atoms): 1 s on one shared H100.", "rev-vdW-DF2 relaxation of a slab in our DFT code, 4 runs (120 atoms): 124 to 197 s each on 16 vCPUs (AMD EPYC).", "rev-vdW-DF2 single point on a slab in our DFT code, with a search for lower electronic states, 3 runs (120 to 135 atoms): 139 to 2,589 s each on 16 vCPUs (AMD EPYC, Intel Xeon).", "a search for a fragment's poses with the learned potential PET-MAD (115 atoms): 945 s on 16 vCPUs (AMD EPYC).", "a search for a step's saddles with the learned potential PET-MAD, 2 runs (115 to 135 atoms): 1,608 to 2,234 s each on 16 vCPUs (AMD EPYC, Intel Xeon).", "a search for a fragment's poses among spectators with the learned potential PET-MAD (135 atoms): 1,768 s on 16 vCPUs (AMD EPYC).", "rev-vdW-DF2 search for a saddle and its ends in our DFT code, with the learned potential PET-MAD choosing the steps (135 atoms): 2,344 s on 16 vCPUs (AMD EPYC).", "r²SCAN+rVV10 single point on a slab in our DFT code, with a search for lower electronic states, 2 runs (120 to 135 atoms): 410 to 460 s each on 16 vCPUs (AMD EPYC).", "optB88-vdW single point on a slab in our DFT code, with a search for lower electronic states, 2 runs (120 to 135 atoms): 134 to 218 s each on 16 vCPUs (AMD EPYC, Intel Xeon).", "RPBE single point on a slab in our DFT code, with a search for lower electronic states, 2 runs (120 to 135 atoms): 84 to 129 s each on 16 vCPUs (AMD EPYC, Intel Xeon).", "rev-vdW-DF2 force constants of an adsorbate by finite differences in our DFT code, 3 runs (135 atoms): 1,083 to 2,455 s each on 16 vCPUs (AMD EPYC, Intel Xeon)."]}